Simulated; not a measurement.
{"formula": "Eu5(BO3)3Cl", "space_group": "C222_1", "property": "Mössbauer parameters", "of": {"nucleus": "151Eu"}, "method": {"name": "r²SCAN", "program": "dft", "known_error": "In our tests its isomer shifts missed 26 measured ones by 1.3 mm/s on average, of a range of 14."}, "notes": ["The parameters are for atoms at rest. Velocities are for the γ ray of 21.54 keV. The coupling is eQVzz, for the ground level's tabulated quadrupole moment Q of +903 mb (Stone, IAEA, INDC(NDS)-0833, 2021). A site's number counts its element's sites in the structure's order.", "The isomer shift is against EuF₃, from the density at the nucleus by a straight line that is fitted to the measured shifts of 26 sites. It spreads the shifts of Eu(II) about half as widely again as they are measured. For Eu(III) it has held only in oxides and a fluoride. Beside Cl and Br, r²SCAN left that ion partly divalent, and its shift 4 mm/s too low. We haven't compared this nucleus's calculated couplings with measured ones.", "Spin–orbit coupling is left out, which can move the gradients at and beside Eu. In our tests it moved some heavy elements' by next to nothing, and Bi's in Bi₂Se₃ by over half.", "The gradients are those of the magnetic state, whose order, uneven filling of the orbitals or slight distortion can give a site a gradient or an asymmetry that the structure's symmetry forbids.", "Where the asymmetry is near 1, the signs and Vzz's axis say little.", "The line was fitted to shifts from −13.6 to +0.8 mm/s, so one outside that range may be further off.", "The remaining notes are on the crystal's structure and ground state.", "r²SCAN can make the volume of a compound of divalent Eu 5% too small.", "r²SCAN puts europium's filled 4f states too high, so the real gap may be much wider than r²SCAN's.", "r²SCAN can choose the wrong magnetic order, or give one to a crystal that really has none."], "caution": "The crystal's structure or ground state is in some doubt; see the notes after the results.", "structure": {"cell": {"a": 9.958, "b": 14.168, "c": 7.365}, "sites": [["Eu", "4a", 0.238, 0, 0], ["Eu", "4b", 0, 0.3645, 0.25], ["Eu", "4b", 0, 0.6372, 0.25], ["Eu", "8c", 0.1325, 0.1272, 0.5616], ["B", "4a", 0.6289, 0, 0], ["B", "8c", 0.1988, 0.2129, 0.9698], ["O", "4a", 0.4891, 0, 0], ["O", "8c", 0.1196, 0.147, 0.8848], ["O", "8c", 0.1469, 0.3005, 0.0117], ["O", "8c", 0.1676, 0.3074, 0.5096], ["O", "8c", 0.1952, 0.4994, 0.1638], ["Cl", "4b", 0, 0.0507, 0.25]], "relaxed_in": "r²SCAN", "starting_structure": "a calculated one from the Materials Project"}, "values": {"sites": {"Eu1": {"isomer_shift_mm_per_s": -13.8, "quadrupole_coupling_mm_per_s": -14.25, "Vzz_1e21_V_per_m2": -11.3, "asymmetry": 0.97, "Vzz_axis": "at 90° to its shortest bond (to O)"}, "Eu2": {"isomer_shift_mm_per_s": -13.5, "quadrupole_coupling_mm_per_s": -21.7, "Vzz_1e21_V_per_m2": -17.3, "asymmetry": 0.39, "Vzz_axis": "at 26° to its shortest bond (to O)"}, "Eu3": {"isomer_shift_mm_per_s": -13.8, "quadrupole_coupling_mm_per_s": -16.24, "Vzz_1e21_V_per_m2": -12.9, "asymmetry": 0.95, "Vzz_axis": "along c"}, "Eu4": {"isomer_shift_mm_per_s": -12.6, "quadrupole_coupling_mm_per_s": -16.7, "Vzz_1e21_V_per_m2": -13.3, "asymmetry": 0.65, "Vzz_axis": "towards a neighbouring O"}}, "mean_isomer_shift_mm_per_s": -13.2}, "ground_state": {"method": "r²SCAN", "program": "dft", "energy_above_hull_meV_per_atom": 26, "magnetic_order": "ferromagnetic"}, "notes_on_the_results": {"notes": ["No hyperfine field is given, since in our tests at Eu and Gd its contact part was 3 to 8 times the whole measured field.", "The remaining notes are on the crystal's structure and ground state.", "Going by its formulas, the lowest mixture of competing phases holds more trivalent Eu than the crystal does. r²SCAN binds that ion too weakly, and so puts the crystal too low against that mixture."]}, "run_times": {"this_property": ["r²SCAN single point with electric field gradients (36 atoms, 96 k-points, spin-polarised): 2.9 min on 16 vCPUs (AMD EPYC)."]}}